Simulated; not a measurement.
{"property": "adsorption energy", "adsorbate": "SiH2", "adsorbate_name": "silylene", "adsorbate_formula": "H2Si", "surface": "bare W(110)", "series": ["Adsorption of SiHx on bare W(110), changing the number of H", "Adsorption of SiH2 on the close-packed faces of bare metals, changing the metal", "Adsorption of SiH2 on the metals, nitrides and oxides that meet in selective deposition, changing the surface"], "definition": "The energy of the slab with one adsorbate, less those of the relaxed clean slab and the free adsorbate, so that a negative one means binding. It has no zero-point, thermal or spin–orbit term.", "method": "Plane-wave PAW DFT, with a dipole correction and Gaussian smearing of 0.2 eV, extrapolated to none. r²SCAN+rVV10 relaxed the slabs at a cutoff of 570 eV with a Γ-centred 3×3 mesh. rev-vdW-DF2, vdW-DF2 and RPBE each relaxed the lowest structure and its references again, with no search of its own (so a looser form may be lower in it) and with the slab scaled to its own lattice, at 510 eV (570 for vdW-DF2). The free adsorbate is in a box, at Γ with 0.01 eV of smearing. The DFT code's cutoffs are the middle of a smooth edge, and its single points have its search for lower electronic states. The slab's runs have no spin.", "slab": "The slab was cut from the bulk crystal, with 4 atomic layers. The lowest 2 are held at the bulk's places. Its cell has 64 W, and one adsorbate on one side, which is 0.88 per nm².", "search": "The learned potential PET-MAD with D3 and another learned potential proposed poses from 208 starts and 24 further moves. DFT took a few steps in 9 trials, and went on to relax 5. The search was for the whole molecule, and didn't look for its reactions, whose products may lie much lower. Starts were put in contact, so a barrier may lie between the gas and a structure here.", "known_errors": "Against 21 measured energies of atoms, CH₃, CO and NO on late transition metals, most at a higher coverage than ours, r²SCAN+rVV10 failed our check. It missed them by 0.55 eV on average (23% of their mean), always binding too strongly, and changes between like cases by 0.14 eV (38%). The other methods' errors in the energies were 20% in rev-vdW-DF2, 8% in vdW-DF2 and 8% in RPBE. For CO and NO alone r²SCAN+rVV10's error was 51%, and it put CO on another site on 4 of 5 metals where it is measured on top. None of those adsorbates had Si. Against the RPA on its own structures, on Cu, Ru, Mo and TiN, r²SCAN+rVV10 bound molecules more strongly by 0.42 eV on average (44%, in 38 cases), and atoms and radicals by 0.45 eV (12%, in 17). rev-vdW-DF2 did so by 21% and 13%. In 70 random cases, two searches that were at least as thorough as this one differed by over 0.05 eV in five (by up to 1.2 eV, or about 50%), and in a sixth only one of them found a minimum with the molecule whole. So a lower structure is missed in a few per cent or more. In 25 cases, 1.3 to 2 times the area moved the energy by 0.02 eV on average (1%), and 0.19 at most. On ten metallic faces two more held layers moved CO's and O's energies by 0.06 eV on average (2%), and by 0.13 at most.", "adsorption_energy_eV": {"r²SCAN+rVV10": -5.09, "rev-vdW-DF2": -4.51, "vdW-DF2": -3.44, "RPBE": -4.12}, "agreement": "The 4 functionals agree on the sign. They span 1.65 eV, or 32% of r²SCAN+rVV10's value.", "lower_product_from_another_start": {"about": "So in r²SCAN+rVV10 the whole adsorbate is at best metastable. The barrier to this wasn't calculated and may be high, and other products may lie lower.", "binding": "It is split into Si (bonded to the surface's W) and 2 × H (bonded to the surface's W). Within the adsorbate 2 Si–H bonds opened.", "energy_from_the_same_zero_eV": {"r²SCAN+rVV10": -5.69, "rev-vdW-DF2": -5.05, "vdW-DF2": -4.03, "RPBE": -4.59}}, "in_r²SCAN+rVV10": {"geometry": {"about": "A bond here is a distance within 0.4 Å of the sum of two covalent radii, or 0.3 Å with H.", "binding": "Its Si is bonded to 4 W of the surface; 1 of its H is bonded to 1 W of the surface.", "bonds_to_the_surface": {"adsorbate Si (which had bonds to 2 H) to surface W": {"ang": [2.46, 2.47, 2.81, 2.92], "bond_index_ICOBI": [0.62, 0.48, 0.38, 0.31]}, "adsorbate H (which had bonds to 1 Si) to surface W": {"ang": [1.81], "bond_index_ICOBI": [0.34]}}, "height_of_its_lowest_Si_over_the_outermost_W_ang": 1.86, "its_most_changed_bonds_free_and_adsorbed_ang": {"Si–H": [[1.523, 1.734], [1.523, 1.485]]}, "angles_free_and_adsorbed_deg": {"at its bonded Si": [[90.8], [91.2]]}, "largest_move_in_the_slab_but_for_H_ang": {"W": 0.07}, "shortest_distance_to_its_periodic_images_ang": 9.89}, "parts_of_the_energy_eV": {"straining_the_slab": 0.14, "straining_the_adsorbate": 0.26, "joining_the_two_in_those_shapes": -5.49}, "rVV10's_term_within_the_whole_eV": -0.24, "bader_charges_e": {"net_on_the_adsorbate's_atoms": -0.48, "at_its_closest_bonds_before_and_after": {"adsorbate H (which had bonds to 1 Si)": [-0.7, -0.56], "adsorbate Si (which had bonds to 2 H)": [1.39, 0.73], "surface W": [-0.06, -0.01]}}, "dipole_of_the_free_adsorbate_debye": 0.19, "work_function_clean_and_covered_eV": [4.99, 4.84], "d_band_centre_of_the_clean_site_from_the_fermi_level_eV": {"W": 0.0}, "vibrations": {"about": "Harmonic and unscaled. The slab is fixed. Modes against the surface are rough, and those under 100 cm⁻¹ aren't listed.", "free_per_cm": [2041, 2038, 1010], "adsorbed_per_cm": [2192, 1652, 996, 608, 468, 361, 315, 254], "change_of_zero_point_energy_on_adsorption_eV": 0.11}, "other_relaxed_structures": [{"binding": "Its Si is bonded to 3 W of the surface; 2 of its H are each bonded to 1 W of the surface.", "closest_bonds": ["adsorbate Si (which had bonds to 2 H) to surface W, 2.47 Å", "adsorbate Si (which had bonds to 2 H) to surface W, 2.59 Å"], "energy_from_the_same_zero_eV": -4.67}], "structure": {"about": "In Å, from the slab's nearest atom, with z along the outward normal.", "cell_ang": [[10.951, 0.0, 0.0], [-3.65, 10.325, 0.0], [0.0, 0.0, 24.0]], "adsorbate": ["Si -1.02 -1.31 1.83", "H 0.14 -0.02 1.81", "H -1.02 -1.33 3.32"], "nearest_atoms_of_the_slab": ["W 0.00 0.00 0.00", "W -1.89 -2.68 -0.02", "W -2.77 -0.07 0.03", "W 0.85 -2.64 0.02", "W 2.73 -0.05 -0.04", "W -0.96 2.56 -0.05", "W 1.80 2.55 -0.06", "W -0.95 -1.34 -2.22", "W -4.61 -2.62 -0.03", "W 0.89 1.26 -2.23"]}}, "as_the_other_functionals_relaxed_it": {"rev-vdW-DF2": {"lattice_longer_by_percent": 0.3, "bond_from_its_Si_to_W_ang": 2.47}, "vdW-DF2": {"lattice_longer_by_percent": 2.7, "binding": "Its Si is bonded to 3 W of the surface; 1 of its H is bonded to 1 W of the surface.", "bond_from_its_Si_to_W_ang": 2.51}, "RPBE": {"lattice_longer_by_percent": 1.1, "bond_from_its_Si_to_W_ang": 2.48}}, "orbital_levels_from_the_vacuum_eV": {"about": "An empty level within 1.2 eV of the vacuum is left out.", "r²SCAN+rVV10": {"free_adsorbate": {"highest_filled": -6.02, "lowest_empty": -3.78}}}, "runs_below": "They are those on the slab with its adsorbate, and any that ran out of memory. The references' had like inputs, and are left out with their warnings. The first steps were stopped after six on purpose, which the DFT code can call a failure.", "run_times": ["relaxations with a learned potential, and not DFT (67 atoms): 18 s on one shared H100.", "search for poses with the learned potential PET-MAD-S 1.6.0 and D3 (67 atoms): 361 s on 16 vCPUs (Intel Xeon).", "r²SCAN+rVV10 first steps from several poses in the DFT code, 3 runs (67 atoms): 458 to 1,171 s each on 8 vCPUs (AMD EPYC).", "r²SCAN+rVV10 relaxation, 3 runs (67 atoms): 199 to 280 s each on 8 vCPUs (AMD EPYC).", "r²SCAN+rVV10 forces at displaced structures, for vibrations, in the DFT code (67 atoms): 1,541 s on 8 vCPUs (AMD EPYC).", "r²SCAN+rVV10 single point, 3 runs (67 atoms): 236 to 462 s each on 8 vCPUs (AMD EPYC).", "rev-vdW-DF2 relaxation, 2 runs (67 atoms): 128 to 148 s each on 8 vCPUs (AMD EPYC).", "rev-vdW-DF2 single point, 2 runs (67 atoms): 70 to 650 s each on 8 vCPUs (AMD EPYC, Intel Xeon).", "vdW-DF2 relaxation, 2 runs (67 atoms): 271 to 441 s each on 8 vCPUs (AMD EPYC).", "vdW-DF2 single point, 2 runs (67 atoms): 85 to 765 s each on 8 vCPUs (AMD EPYC, Intel Xeon).", "RPBE relaxation, 2 runs (67 atoms): 106 to 159 s each on 8 vCPUs (AMD EPYC).", "RPBE single point, 2 runs (67 atoms): 78 to 123 s each on 8 vCPUs (AMD EPYC)."]}